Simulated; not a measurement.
{"formula": "Mn2Te2S", "space_group": "R-3m", "property": "magnetic ground state among collinear orders", "method": {"name": "r²SCAN+rVV10", "program": "dft", "known_error": "On metals of V to Ni other than oxides and halides in our tests, it told rightly whether a magnet has a net moment or is an antiferromagnet in 82 of 96, made strong magnets' net moments 14% too large on average, and gave moments to 13 of 22 that have no magnetic order. Its competing phases and elements may have used any of our builds. Put on one zero, their energies agreed within 0.13 meV per atom in nine of ten, but about one magnetic run in fifty ended in another state."}, "notes": ["The moments are spins alone, and a site's is that within a sphere whose radius is about 0.4 of its atom's shortest bond.", "The values with spin–orbit coupling rest on a further run, with no atom moved and the spins started along c. All the others leave it out.", "The polarisation is averaged over about 0.1 eV.", "Moments that are too large can reverse the polarisation's sign, as they do in iron.", "In our tests, without rVV10, r²SCAN made most magnetic metals' net moments too large, a few by over half. A weak moment can be several times too large, and even a large one may not be real.", "Without a U, r²SCAN+rVV10 can turn an insulating sulfide or selenide with moments into a metal, as r²SCAN did GaV₄S₈ in our tests, though most such metals had no gap in HSE06 either.", "r²SCAN's large moments on Mn made several metals' volumes over 5% too large in our tests."], "caution": "Some of these results are doubtful; see the notes after them.", "values": {"magnetic_order": "ferromagnetic", "kind_of_order_is_decided_in_this_method": true, "net_moment_μB_per_formula_unit": 8.02, "magnetisation_T": 0.81, "site_moments_μB": {"Mn": 4.03, "Te": -0.19, "S": 0.05}, "spin_polarisation_at_fermi_level_percent": 87, "with_spin_orbit": {"sizes_of_spin_moments_μB": {"Mn": 4.02, "Te": 0.18}, "net_spin_moment_μB_per_formula_unit": 8.04}, "without_it_on_the_same_k_points": {"sizes_of_spin_moments_μB": {"Mn": 4.02, "Te": 0.19}, "net_spin_moment_μB_per_formula_unit": 8.02}, "list_of_orders": [{"order": "parallel spins", "energy_meV_per_magnetic_atom": 0}, {"order": "spins opposed in none of the Mn–Mn pairs at 3.66 Å, none at 5.20 Å and all at 6.84 Å", "energy_meV_per_magnetic_atom": 14.8}, {"order": "spins opposed in 2/3 of the Mn–Mn pairs at 3.66 Å, none at 5.20 Å and all at 6.84 Å", "energy_meV_per_magnetic_atom": 30}, {"order": "spins opposed in 2/3 of the Mn–Mn pairs at 3.66 Å, none at 5.20 Å and none at 6.84 Å", "energy_meV_per_magnetic_atom": 35}, {"order": "spins opposed in 1/3 of the Mn–Mn pairs at 3.66 Å, all at 5.20 Å and all at 6.84 Å", "energy_meV_per_magnetic_atom": 67}]}, "structure": {"cell": {"a": 3.7, "c": 29.337}, "sites": [["Mn", "6c", 0, 0, 0.384], ["Te", "6c", 0, 0, 0.2255], ["S", "3a", 0, 0, 0]], "relaxed_in": "r²SCAN+rVV10", "starting_structure": "a calculated one from the Alexandria database"}, "ground_state": {"method": "r²SCAN+rVV10", "program": "dft", "energy_above_hull_meV_per_atom": 94}, "notes_on_the_results": {"notes": ["By their coarse meshes of k-points, the list's energies can be several meV off.", "The pairs that S bridges at over 140° are Mn–S–Mn at 5.20 Å (180°).", "This is the lowest state found from ten collinear starts. The list's distances and energies, per Mn, are from rougher runs with fewer k-points, on the structure relaxed from parallel spins. With the two compared states relaxed and with the full k-points, the best other state of this shape lies 9.8 meV per Mn higher. One opposed order ends in a cell of another shape, which differs from this one by a strain of up to 11%, and lies 8.3 meV per Mn above this state. That isn't a coupling of the spins. The list leaves out further states, from +68 up.", "The Mn ions lie on a symmetry axis and, by a rough count from the net moment, may have their d level partly filled, and no run started from a Jahn–Teller distortion that alternates from ion to ion. So r²SCAN+rVV10 could have missed a gap that needs such a distortion, or an order of the orbitals or charges.", "It isn't a half-metal: the minority spin has a gap of 0.08 eV, but the Fermi level lies 0.10 eV below it."]}}